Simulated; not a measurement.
{"formula": "Y3Co4Si4", "space_group": "I-43m", "property": "orbital make-up of the electronic states", "method": {"name": "r²SCAN, with Löwdin's projections of the states", "program": "our DFT code", "known_error": "In our tests on 61 crystals, our DFT code and VASP agreed within 0.05 eV on a centre and 1 point on a share nine times in ten, but another choice of orbitals often changes a share by 10 to 60% of itself, and typically moves a centre by 0.1 eV, or by 0.3 for an early metal's d and 0.7 for a metal's p."}, "notes": ["Our DFT code projects the states on free atoms' orbitals, made orthogonal by Löwdin's method, and our own script averages over energy, so counts and shares are approximate.", "A shell's centre is the mean energy of the middle 80% of its filled states, over all its element's atoms, and its marks are the means around their 10% and 90% points. Its count includes its share of the bonds, so a formally empty shell has one too.", "Energies are from the Fermi level, and states are counted down to −12 eV, or −17 for Y 4d and Si 3p. A shell may have gaps between its marks, so its centre is a mean and needn't be a level. Weight in a distant band can pull a mark far out, and the centre too.", "Densities of states are of both spins, and are converged to about 5%, except beside narrow peaks and in dips. Those at the Fermi level are averaged over about 0.1 eV, so beside a steep edge they take in its tail.", "The rest of the states lies in shells that aren't named, such as most elements' outer s, or in no orbital, as between the atoms. Most metals' empty p shells aren't projected on, so their neighbours' counts and shares take in part of that weight.", "The d shell of Y is wide enough to take in part of the neighbours' states, so its weight in the filled states and at the Fermi level can be too high.", "The remaining notes are on the crystal's structure and ground state.", "r²SCAN puts the magnetic metals Cr, Fe and Co too low in energy beside many of their compounds, so one that has been made can seem unstable, most of all where that element is among its competing phases.", "r²SCAN can give a metal moments that are too large, or that the real one lacks, and can choose the wrong order."], "values": {"filled_shells": {"Y 4d": {"electrons_per_atom": 2.2, "centre_eV": -2.98, "lower_mark_eV": -7.7, "upper_mark_eV": -0.6}, "Co 3d": {"electrons_per_atom": 7.9, "centre_eV": -2.29, "lower_mark_eV": -4.1, "upper_mark_eV": -1.0}, "Si 3p": {"electrons_per_atom": 3.0, "centre_eV": -3.5, "lower_mark_eV": -5.3, "upper_mark_eV": -1.3}}, "states_at_the_fermi_level_per_eV_per_atom": 0.39, "mean_states_per_eV_per_atom_in_ranges_from_the_fermi_level": {"−1.5 to 0 eV": 0.74, "−0.3 to 0 eV": 0.36, "0 to 0.3 eV": 0.44, "0 to 1.5 eV": 0.62}, "shares_at_the_fermi_level_percent": {"Co 3d": 44, "Y 4d": 29, "Si 3p": 19, "the rest": 8}, "states_at_the_fermi_level_per_eV_per_atom_of_its_element": {"Y 4d": 0.42, "Co 3d": 0.47, "Si 3p": 0.2}}, "structure": {"cell": {"a": 7.085}, "sites": [["Y", "6b", 0, 0.5, 0.5], ["Co", "8c", 0.1319, 0.1319, 0.1319], ["Si", "8c", 0.3124, 0.3124, 0.3124]], "relaxed_in": "r²SCAN", "starting_structure": "a calculated one from the Alexandria database"}, "ground_state": {"method": "r²SCAN", "program": "our DFT code", "energy_above_hull_meV_per_atom": 51, "magnetic_order": "antiferromagnetic"}, "notes_on_the_results": {"notes": ["Within 1.5 eV of the Fermi level the density of states, per eV and atom and averaged over about 0.1 eV, is highest (1.50) at the lower end of that range. Within 1.5 eV of the Fermi level it is lowest (0.088) at +0.55 eV."]}, "run_times": {"this_property": ["Our DFT code, r²SCAN single point with density of states (22 atoms, 5×5×5 k-mesh, 10×10×10 k-mesh for the density of states, spin-polarised): 1.8 min on 16 vCPUs (Intel Xeon)."]}}